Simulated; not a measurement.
{"formula": "AgAu7In2Sb2", "space_group": "C2/m", "property": "Mössbauer parameters", "of": {"nucleus": "121Sb"}, "method": {"name": "r²SCAN", "program": "dft", "known_error": "In our tests its isomer shifts missed 16 measured ones by 0.5 mm/s on average, and its quadrupole couplings missed 83 measured ones of various elements, three of them Sb's, by 10% in the median."}, "notes": ["The parameters are for atoms at rest. Velocities are for the γ ray of 37.13 keV. The coupling is eQVzz, for the ground level's tabulated quadrupole moment Q of −543 mb (Stone, IAEA, INDC(NDS)-0833, 2021).", "The isomer shift is against InSb, from the density at the nucleus by a straight line that is fitted to the measured shifts of 16 sites. In our tests that line put InSb itself at +0.47 mm/s, and not at zero. How well it ranks similar crystals hasn't been tested.", "Spin–orbit coupling is left out, which can move the gradients at and beside Au, In and Sb. In our tests it moved some heavy elements' by next to nothing, and Bi's in Bi₂Se₃ by over half."], "structure": {"cell": {"a": 5.761, "b": 5.728, "c": 15.79, "beta": 92.46}, "sites": [["Ag", "2a", 0, 0, 0], ["Au", "2b", 0, 0.5, 0], ["Au", "4i", 0.3426, 0, 0.5753], ["Au", "8j", 0.2345, 0.2499, 0.8638], ["In", "4i", 0.471, 0, 0.741], ["Sb", "4i", 0.1479, 0, 0.411]], "relaxed_in": "r²SCAN", "starting_structure": "a calculated one from the Alexandria database"}, "values": {"sites": {"Sb": {"isomer_shift_mm_per_s": -2.3, "quadrupole_coupling_mm_per_s": -4.72, "Vzz_1e21_V_per_m2": 10.8, "asymmetry": 0.46, "Vzz_axis": "at 78° to its shortest bond (to Au)"}}}, "ground_state": {"method": "r²SCAN", "program": "dft", "energy_above_hull_meV_per_atom": 79, "magnetic_order": "none"}, "notes_on_the_results": {"notes": ["By Löwdin's projections, Sb's valence shell holds 1.81 s and 3.35 p electrons, of which the p orbital along the axis of Vzz holds 1.03 electrons, and the two across it 1.16 each on average. These counts move charge from anions to cations, so they compare only between sites with like neighbours, and to about 0.03 electron. In our tests an imbalance of under 0.2 electron followed the gradient poorly. In a few test crystals an s electron was worth about −19 mm/s of shift, and a p electron +1."]}, "run_times": {"this_property": ["r²SCAN single point with electric field gradients, 2 runs (12 atoms): 31 s (392 k-points) and 32 s (726 k-points) on 16 vCPUs (Intel Xeon).", "r²SCAN single point (12 atoms, 392 k-points): 56 s on 16 vCPUs (Intel Xeon).", "Together these used 32 vCPU-minutes."]}}